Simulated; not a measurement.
{"formula": "TmRu2Si2", "space_group": "I4/mmm", "property": "orbital make-up of the electronic states", "method": {"name": "r²SCAN, with Löwdin's projections of the states", "program": "our DFT code", "known_error": "In our tests on 61 crystals, our DFT code and VASP agreed within 0.05 eV on a centre and 1 point on a share nine times in ten, but another choice of orbitals often changes a share by 10 to 60% of itself, and typically moves a centre by 0.1 eV, or by 0.3 for an early metal's d and 0.7 for a metal's p."}, "notes": ["Our DFT code projects the states on free atoms' orbitals, made orthogonal by Löwdin's method, and our own script averages over energy, so counts and shares are approximate.", "A shell's centre is the mean energy of the middle 80% of its filled states, over all its element's atoms, and its marks are the means around their 10% and 90% points. Its count includes its share of the bonds, so a formally empty shell has one too.", "Energies are from the Fermi level, and states are counted down to −12 eV, or −17 for Tm 5d and Si 3p. A shell may have gaps between its marks, so its centre is a mean and needn't be a level. Weight in a distant band can pull a mark far out, and the centre too.", "Densities of states are of both spins, and are converged to about 5%, except beside narrow peaks and in dips. Those at the Fermi level are averaged over about 0.1 eV, so beside a steep edge they take in its tail.", "The rest of the states lies in shells that aren't named, such as most elements' outer s, or in no orbital, as between the atoms. Most metals' empty p shells aren't projected on, so their neighbours' counts and shares take in part of that weight.", "The d shell of Tm is wide enough to take in part of the neighbours' states, so its weight in the filled states and at the Fermi level can be too high.", "The remaining notes are on the crystal's structure and ground state.", "Tm is calculated as trivalent, with its 4f electrons held in the core, so their moment and levels are left out. Its PAW file is pslibrary's, regenerated with an added f projector that was set by agreement with VASP."], "structure": {"cell": {"a": 4.147, "c": 9.425}, "sites": [["Tm", "2a", 0, 0, 0], ["Ru", "4d", 0, 0.5, 0.25], ["Si", "4e", 0, 0, 0.3687]], "relaxed_in": "r²SCAN", "starting_structure": "a calculated one from the Materials Project"}, "values": {"filled_shells": {"Tm 5d": {"electrons_per_atom": 1.9, "centre_eV": -2.89, "lower_mark_eV": -7.8, "upper_mark_eV": -0.3}, "Ru 4d": {"electrons_per_atom": 7.6, "centre_eV": -2.52, "lower_mark_eV": -5.1, "upper_mark_eV": -0.8}, "Si 3p": {"electrons_per_atom": 2.8, "centre_eV": -3.66, "lower_mark_eV": -6.2, "upper_mark_eV": -1.2}}, "states_at_the_fermi_level_per_eV_per_atom": 0.43, "mean_states_per_eV_per_atom_in_ranges_from_the_fermi_level": {"−1.5 to 0 eV": 0.77, "−0.3 to 0 eV": 0.54, "0 to 0.3 eV": 0.37, "0 to 1.5 eV": 0.32}, "shares_at_the_fermi_level_percent": {"Ru 4d": 46, "Tm 5d": 26, "Si 3p": 16, "the rest": 12}, "states_at_the_fermi_level_per_eV_per_atom_of_its_element": {"Tm 5d": 0.54, "Ru 4d": 0.49, "Si 3p": 0.17}}, "ground_state": {"method": "r²SCAN", "program": "our DFT code", "energy_above_hull_meV_per_atom": 0, "magnetic_order_without_4f_moments": "none"}, "notes_on_the_results": {"notes": ["Within 1.5 eV of the Fermi level the density of states, per eV and atom and averaged over about 0.1 eV, is highest (1.16) at the lower end of that range. Within 1.5 eV of the Fermi level it is lowest (0.27) at +0.85 eV."]}, "run_times": {"this_property": ["Our DFT code, r²SCAN single point with density of states (5 atoms, 9×9×9 k-mesh, 17×17×17 k-mesh for the density of states): 24 s on 4 vCPUs (AMD EPYC)."]}}